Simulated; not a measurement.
{"formula": "SbSeI", "space_group": "Pnma", "property": "relaxed structure and ground state", "method": {"name": "rev-vdW-DF2", "program": "VASP 6.6.1", "in_general": "The crystal is relaxed with density functional theory in VASP, a plane-wave PAW code, using rev-vdW-DF2, a nonlocal van der Waals functional, with spin. DFT starts from a learned potential's guess (PET-MAD or PET-OMat) where that lies near the starting structure, and from the starting structure too where the guess goes far. A few collinear magnetic orders are tried wherever a moment survives, and the relaxation keeps the starting symmetry unless such an order lowers it. All this is at 0 K, for perfectly ordered crystals, without zero-point energy, spin–orbit coupling or a Hubbard U. VASP gives the energies, forces and stresses, and our own optimiser moves the atoms and the cell, with the stress corrected for the finite cutoff.", "caveats": ["Spin–orbit coupling, which is left out, may narrow this gap. In our tests on 207 iodides, pooled over methods from PBE and r²SCAN to hybrids and G₀W₀, it took 0.2 eV off the gap in the median, and up to 0.5."]}, "values": {"volume_Å3_per_atom": 31.84, "density_g_per_cm3": 5.69, "formation_energy_eV_per_atom": -0.324, "band_gap_eV": 1.25, "least_direct_gap_eV": 1.31, "magnetic_order": "none"}, "structure": {"cell": {"a": 8.742, "b": 4.146, "c": 10.542}, "sites": [["Sb", "4c", 0.1204, 0.25, 0.1285], ["Se", "4c", 0.3321, 0.25, 0.4518], ["I", "4c", 0.0169, 0.25, 0.6735]], "relaxed_in": "rev-vdW-DF2", "starting_structure": "a measured one from the Crystallography Open Database", "before_relaxation": {"space_group": "Pnma", "cell": {"a": 8.698, "b": 4.127, "c": 10.412}, "sites": [["Sb", "4c", 0.1183, 0.25, 0.1285], ["Se", "4c", 0.3346, 0.25, 0.4518], ["I", "4c", 0.0156, 0.25, 0.6735]]}}, "measured": ["Measured at an unlisted temperature: a = 8.698 Å, b = 4.127 Å and c = 10.412 Å (Ibanez et al., Journal of Solid State Chemistry, 1983; COD 1008204). The relaxed volume is 2.2% larger. In the measured cell, the relaxed fractional coordinates put every atom within 0.03 Å of its measured place."], "notes_on_the_results": {"notes": ["Relaxed SbSeI: space group Pnma, 12 atoms in the primitive cell, 31.84 Å³ per atom, 5.69 g/cm³", "Neighbours: Sb has 3 Se (1 at 2.66 and 2 at 2.82 Å) and 2 I at 3.18 Å. Se has 3 Sb (1 at 2.66 and 2 at 2.82 Å). I has 2 Sb at 3.18 Å (81° apart).", "The strongest bonds, judged by their lengths, form chains, and the shortest contact between those is Se–I at 3.61 Å.", "Formation energy: −0.324 eV per atom, from rhombohedral Sb (space group R-3m), trigonal Se (space group P3_121) and solid I₂ (space group Cmce).", "Magnetism: no moments survive from a start with parallel spins.", "Band gap (rev-vdW-DF2): 1.25 eV, indirect, from a point near k = (0.02, 0.01, 0.42) to a point near k = (0.37, 0, 0.43). At their nearest, the two edges' k-points lie 0.25 Å⁻¹ apart. The least direct gap is 1.31 eV, at a point near k = (0.28, 0, 0.37). Spin–orbit coupling, which is left out, may narrow this gap. In our tests on 207 iodides, pooled over methods from PBE and r²SCAN to hybrids and G₀W₀, it took 0.2 eV off the gap in the median, and up to 0.5. Here k is in the reciprocal axes of the conventional cell."]}, "run_times": {"this_calculation": ["VASP, rev-vdW-DF2 single point (12 atoms, 12 k-points, spin-polarised, light settings): 85 s on 16 vCPUs (Intel Xeon).", "The learned potential PET-OMat, finite-difference Hessian to precondition DFT's relaxation, 2 runs (12 atoms): 11 to 12 s each on 4 vCPUs (Intel Xeon).", "VASP, rev-vdW-DF2 relaxation, 2 runs (12 atoms): 3.6 min (60 k-points, 3 steps) and 5.2 min (12 k-points, 7 steps) on 16 vCPUs (Intel Xeon).", "VASP, rev-vdW-DF2 single point with band energies (12 atoms, 36 k-points, bands at 188 k-points): 8.3 min on 16 vCPUs (Intel Xeon).", "Together these used 5.0 vCPU-hours."]}}